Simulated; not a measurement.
{"material": "β-Al₀.₂₅Ga₁.₇₅O₃/β-In₀.₂₅Ga₁.₇₅O₃ on β-Al₀.₅Ga₁.₅O₃(010)", "family": "junctions of β-Ga₂O₃'s alloys", "design": {"substrate": "beta-Al0.5Ga1.5O3", "face": "010", "first": "beta-Al0.25Ga1.75O3", "second": "beta-In0.25Ga1.75O3"}, "junction": "β-Al₀.₂₅Ga₁.₇₅O₃/β-In₀.₂₅Ga₁.₇₅O₃ on β-Al₀.₅Ga₁.₅O₃(010)", "structure": "β-gallia", "substrate": "β-Al₀.₅Ga₁.₅O₃", "face": "(010)", "method": {"program": "dft", "version": "0.2.0 for most permittivities and relaxations of superlattices", "settings": "PAW at 520 eV. Each layer is relaxed in r²SCAN as a strained bulk crystal. Its band edges are those of a dielectric-dependent hybrid, which is PBE0 with its share of exact exchange set once to the inverse of the layer's electronic permittivity in r²SCAN. r²SCAN adds the shifts from a finer k-mesh and from spin–orbit coupling. The potentials at the atoms of an r²SCAN superlattice line up the two layers, whose middles are held while the interfaces relax, and the barriers are the mean of its two interfaces'."}, "check_against_measurements": {"summary": "The barrier for electrons was compared with 10 measured junctions of β-(Al,Ga)₂O₃ on β-Ga₂O₃ (Bhuiyan et al., 2020, 2021 and 2023; Wakabayashi et al., 2018), each a valence offset from photoemission plus measured gaps, with up to 52% Al, which was rounded to eighths. Its mean error was 0.07 eV in a value and 0.12 eV in a change between two junctions, but nine of the ten come from one laboratory and are uncertain by 0.15 to 0.2 eV, and four are on (100), which isn't offered here since its calculated value depends by up to 0.2 eV on where the alloy's cell is cut. The barrier for holes, on which the type of alignment rests, failed its check, and the face's effect, alloys with In or more Al, other substrates and the gaps are unchecked.", "properties": {"barrier for electrons": {"bar": "met", "least_change_taken_as_resolved": "0.2 eV"}}, "failed": {"barrier for holes": "an error in a change of 0.133 eV, against a bar of 0.06 and 0.125 for predicting no change"}}, "warnings": "An alloy is one small ordered cell, the interfaces are undoped, and the atoms don't vibrate. Whether a layer could be grown, or would relax its strain, separate or take another structure, is untested.", "definitions": "The barrier for electrons is the second layer's conduction edge less the first's, and that for holes is the first's valence edge less the second's. Of the four methods, the last is the result, and the only one that the check against measurements speaks of. The substrate only sets the lattice in the plane. Strain is positive under tension, against a lattice that in an alloy is interpolated linearly between calculated ones.", "barriers_from_the_first_layer_into_the_second_eV": {"r²SCAN": {"electrons": -0.463, "holes": 0.098}, "HSE06": {"electrons": -0.464, "holes": 0.091}, "dielectric-dependent hybrid": {"electrons": -0.506, "holes": 0.022}, "that hybrid with spin–orbit coupling": {"electrons": -0.506, "holes": 0.022}}, "calculated_alignment": "between straddling and staggered, as one barrier is under 0.1 eV", "layers": [{"material": "β-Al₀.₂₅Ga₁.₇₅O₃", "is_an_ordered_model_of_an_alloy": true, "strains_along_the_cell_vectors_in_the_plane_percent": [-0.41, -0.46], "principal_strains_in_the_plane_percent": [-0.48, -0.41], "strain_along_the_growth_percent": 0.08, "mean_bonds_A": {"Al–O": 1.939, "Ga–O": 1.99, "Ga–O in tetrahedra": 1.84}, "electronic_permittivity_r2scan": 3.65, "share_of_exact_exchange": 0.274, "orbitals_of_the_edges_r2scan": {"valence": {"O 2p": 0.985, "Ga 4p": 0.005, "Ga 3d": 0.007}, "conduction": {"O 2s": 0.316, "O 2p": 0.027, "Al 3s": 0.039, "Ga 4s": 0.606, "Ga 4p": 0.011}}, "gap_eV": {"r²SCAN": 3.266, "HSE06": 4.407, "dielectric-dependent hybrid": 5.377, "that hybrid with spin–orbit coupling": 5.378}, "structure_before_relaxing_A": {"symbols": ["O", "O", "O", "O", "O", "O", "O", "O", "O", "O", "O", "O", "Al", "Ga", "Ga", "Ga", "Ga", "Ga", "Ga", "Ga"], "cell": [[5.761, 0.0, 0.0], [-2.910677, 11.787965, 0.0], [0.0, 0.0, 3.031071]], "positions": [[0.153448, 1.945014, 0.0], [2.739896, 2.039318, 0.0], [0.036881, 5.846831, 0.0], [2.813442, 5.941134, 0.0], [0.110427, 9.748647, 0.0], [2.696875, 9.842951, 0.0], [4.26878, 0.047152, 1.515536], [1.565766, 3.854665, 1.515536], [4.152213, 3.948968, 1.515536], [-1.30189, 7.838997, 1.515536], [1.284557, 7.933301, 1.515536], [-1.418457, 11.740813, 1.515536], [2.962416, 4.007908, 0.0], [-0.112093, 7.780057, 0.0], [1.343246, 1.886074, 1.515536], [1.507077, 9.901891, 1.515536], [4.318034, 1.060917, 0.0], [-1.467711, 10.727048, 0.0], [-0.012373, 4.833066, 1.515536], [2.862695, 6.954899, 1.515536]]}, "structure_after_relaxing_A": {"symbols": ["O", "O", "O", "O", "O", "O", "O", "O", "O", "O", "O", "O", "Al", "Ga", "Ga", "Ga", "Ga", "Ga", "Ga", "Ga"], "cell": [[5.761, 0.0, 0.0], [-2.910677, 11.787965, 0.0], [0.0, 0.0, 3.025456]], "positions": [[0.153728, 1.988625, 0.0], [2.76006, 2.104276, 0.0], [0.022608, 5.826632, 0.0], [2.820583, 5.866986, 0.0], [0.113212, 9.742022, 0.0], [2.708958, 9.848536, 0.0], [4.280618, 0.056595, 1.512728], [1.603057, 3.878383, 1.512728], [4.097346, 3.966866, 1.512728], [-1.323127, 7.819215, 1.512728], [1.286282, 7.914224, 1.512728], [-1.414603, 11.771559, 1.512728], [2.950995, 4.018405, 0.0], [-0.11541, 7.745264, 0.0], [1.364787, 1.90424, 1.512728], [1.507253, 9.908046, 1.512728], [4.320486, 1.092431, 0.0], [-1.456853, 10.732469, 0.0], [-0.028441, 4.788844, 1.512728], [2.851688, 6.906033, 1.512728]]}}, {"material": "β-In₀.₂₅Ga₁.₇₅O₃", "is_an_ordered_model_of_an_alloy": true, "strains_along_the_cell_vectors_in_the_plane_percent": [-1.71, -2.36], "principal_strains_in_the_plane_percent": [-2.73, -1.56], "strain_along_the_growth_percent": 1.53, "mean_bonds_A": {"In–O": 2.125, "Ga–O": 1.998, "Ga–O in tetrahedra": 1.836}, "electronic_permittivity_r2scan": 3.79, "share_of_exact_exchange": 0.264, "orbitals_of_the_edges_r2scan": {"valence": {"O 2p": 0.984, "Ga 3d": 0.012}, "conduction": {"O 2s": 0.315, "O 2p": 0.019, "In 5s": 0.102, "Ga 4s": 0.557, "Ga 4p": 0.006}}, "gap_eV": {"r²SCAN": 2.901, "HSE06": 4.035, "dielectric-dependent hybrid": 4.893, "that hybrid with spin–orbit coupling": 4.894}, "structure_before_relaxing_A": {"symbols": ["O", "O", "O", "O", "O", "O", "O", "O", "O", "O", "O", "O", "In", "Ga", "Ga", "Ga", "Ga", "Ga", "Ga", "Ga"], "cell": [[5.761, 0.0, 0.0], [-2.910677, 11.787965, 0.0], [0.0, 0.0, 3.126479]], "positions": [[0.153448, 1.945014, 0.0], [2.739896, 2.039318, 0.0], [0.036881, 5.846831, 0.0], [2.813442, 5.941134, 0.0], [0.110427, 9.748647, 0.0], [2.696875, 9.842951, 0.0], [4.26878, 0.047152, 1.56324], [1.565766, 3.854665, 1.56324], [4.152213, 3.948968, 1.56324], [-1.30189, 7.838997, 1.56324], [1.284557, 7.933301, 1.56324], [-1.418457, 11.740813, 1.56324], [2.962416, 4.007908, 0.0], [-0.112093, 7.780057, 0.0], [1.343246, 1.886074, 1.56324], [1.507077, 9.901891, 1.56324], [4.318034, 1.060917, 0.0], [-1.467711, 10.727048, 0.0], [-0.012373, 4.833066, 1.56324], [2.862695, 6.954899, 1.56324]]}, "structure_after_relaxing_A": {"symbols": ["O", "O", "O", "O", "O", "O", "O", "O", "O", "O", "O", "O", "In", "Ga", "Ga", "Ga", "Ga", "Ga", "Ga", "Ga"], "cell": [[5.761, 0.0, 0.0], [-2.910677, 11.787965, 0.0], [0.0, 0.0, 3.133168]], "positions": [[0.119012, 1.844115, 0.0], [2.668637, 1.886749, 0.0], [0.067771, 5.902773, 0.0], [2.858566, 6.128747, 0.0], [0.121593, 9.775598, 0.0], [2.687907, 9.807754, 0.0], [4.268875, 0.014143, 1.566584], [1.487983, 3.797866, 1.566584], [4.320889, 3.897701, 1.566584], [-1.254841, 7.907499, 1.566584], [1.268369, 7.976121, 1.566584], [-1.471086, 11.669968, 1.566584], [2.970599, 4.026213, 0.0], [-0.096319, 7.82453, 0.0], [1.267121, 1.791192, 1.566584], [1.506241, 9.917993, 1.566584], [4.274555, 0.98148, 0.0], [-1.481165, 10.705176, 0.0], [0.033084, 4.926048, 1.566584], [2.885438, 7.097986, 1.566584]]}}], "superlattice": {"thicknesses_A": {"β-Al₀.₂₅Ga₁.₇₅O₃": 10.6, "β-In₀.₂₅Ga₁.₇₅O₃": 11.0}, "atoms_held": [2, 5, 9, 12, 16, 19, 22, 25, 29, 32, 36, 39, 44, 47, 50, 53, 58, 61, 64, 67, 71, 74, 78, 81, 85, 88, 93, 96, 100, 103, 107, 110, 113, 116, 121, 124, 127, 130, 135, 138], "structure_before_relaxing_A": {"symbols": ["O", "O", "O", "O", "O", "O", "O", "O", "O", "O", "O", "O", "O", "O", "O", "O", "O", "O", "O", "O", "O", "O", "O", "O", "O", "O", "O", "O", "O", "O", "O", "O", "O", "O", "O", "O", "O", "O", "O", "O", "O", "O", "Al", "Al", "Al", "Al", "Ga", "Ga", "Ga", "Ga", "Ga", "Ga", "Ga", "Ga", "Ga", "Ga", "Ga", "Ga", "Ga", "Ga", "Ga", "Ga", "Ga", "Ga", "Ga", "Ga", "Ga", "Ga", "Ga", "Ga", "O", "O", "O", "O", "O", "O", "O", "O", "O", "O", "O", "O", "O", "O", "O", "O", "O", "O", "O", "O", "O", "O", "O", "O", "O", "O", "O", "O", "O", "O", "O", "O", "O", "O", "O", "O", "O", "O", "O", "O", "O", "O", "In", "In", "In", "Ga", "Ga", "Ga", "Ga", "Ga", "Ga", "Ga", "Ga", "Ga", "Ga", "Ga", "Ga", "Ga", "Ga", "Ga", "Ga", "Ga", "Ga", "Ga", "Ga", "Ga", "Ga", "Ga", "Ga", "Ga"], "cell": [[5.761, 0.0, 0.0], [-2.910677, 11.787965, 0.0], [0.0, 0.0, 21.555184]], "positions": [[0.153728, 1.988625, 0.0], [0.153728, 1.988625, 3.025456], [0.153728, 1.988625, 6.050912], [0.153728, 1.988625, 9.076368], [2.76006, 2.104276, 3.025456], [2.76006, 2.104276, 6.050912], [2.76006, 2.104276, 9.076368], [0.022608, 5.826632, 0.0], [0.022608, 5.826632, 3.025456], [0.022608, 5.826632, 6.050912], [0.022608, 5.826632, 9.076368], [2.820583, 5.866986, 3.025456], [2.820583, 5.866986, 6.050912], [2.820583, 5.866986, 9.076368], [0.113212, 9.742022, 0.0], [0.113212, 9.742022, 3.025456], [0.113212, 9.742022, 6.050912], [0.113212, 9.742022, 9.076368], [2.708958, 9.848536, 3.025456], [2.708958, 9.848536, 6.050912], [2.708958, 9.848536, 9.076368], [4.280618, 0.056595, 1.512728], [4.280618, 0.056595, 4.538184], [4.280618, 0.056595, 7.56364], [1.603057, 3.878383, 1.512728], [1.603057, 3.878383, 4.538184], [1.603057, 3.878383, 7.56364], [1.603057, 3.878383, 10.589096], [4.097346, 3.966866, 1.512728], [4.097346, 3.966866, 4.538184], [4.097346, 3.966866, 7.56364], [-1.323127, 7.819215, 1.512728], [-1.323127, 7.819215, 4.538184], [-1.323127, 7.819215, 7.56364], [-1.323127, 7.819215, 10.589096], [1.286282, 7.914224, 1.512728], [1.286282, 7.914224, 4.538184], [1.286282, 7.914224, 7.56364], [-1.414603, 11.771559, 1.512728], [-1.414603, 11.771559, 4.538184], [-1.414603, 11.771559, 7.56364], [-1.414603, 11.771559, 10.589096], [2.950995, 4.018405, 0.0], [2.950995, 4.018405, 3.025456], [2.950995, 4.018405, 6.050912], [2.950995, 4.018405, 9.076368], [-0.11541, 7.745264, 3.025456], [-0.11541, 7.745264, 6.050912], [-0.11541, 7.745264, 9.076368], [1.364787, 1.90424, 1.512728], [1.364787, 1.90424, 4.538184], [1.364787, 1.90424, 7.56364], [1.507253, 9.908046, 1.512728], [1.507253, 9.908046, 4.538184], [1.507253, 9.908046, 7.56364], [1.507253, 9.908046, 10.589096], [4.320486, 1.092431, 0.0], [4.320486, 1.092431, 3.025456], [4.320486, 1.092431, 6.050912], [4.320486, 1.092431, 9.076368], [-1.456853, 10.732469, 3.025456], [-1.456853, 10.732469, 6.050912], [-1.456853, 10.732469, 9.076368], [-0.028441, 4.788844, 1.512728], [-0.028441, 4.788844, 4.538184], [-0.028441, 4.788844, 7.56364], [2.851688, 6.906033, 1.512728], [2.851688, 6.906033, 4.538184], [2.851688, 6.906033, 7.56364], [2.851688, 6.906033, 10.589096], [0.119012, 1.844115, 12.15568], [0.119012, 1.844115, 15.288848], [0.119012, 1.844115, 18.422016], [2.668637, 1.886749, 12.15568], [2.668637, 1.886749, 15.288848], [2.668637, 1.886749, 18.422016], [2.668637, 1.886749, 0.0], [0.067771, 5.902773, 12.15568], [0.067771, 5.902773, 15.288848], [0.067771, 5.902773, 18.422016], [2.858566, 6.128747, 12.15568], [2.858566, 6.128747, 15.288848], [2.858566, 6.128747, 18.422016], [2.858566, 6.128747, 0.0], [0.121593, 9.775598, 12.15568], [0.121593, 9.775598, 15.288848], [0.121593, 9.775598, 18.422016], [2.687907, 9.807754, 12.15568], [2.687907, 9.807754, 15.288848], [2.687907, 9.807754, 18.422016], [2.687907, 9.807754, 0.0], [4.268875, 0.014143, 10.589096], [4.268875, 0.014143, 13.722264], [4.268875, 0.014143, 16.855432], [4.268875, 0.014143, 19.9886], [1.487983, 3.797866, 13.722264], [1.487983, 3.797866, 16.855432], [1.487983, 3.797866, 19.9886], [4.320889, 3.897701, 10.589096], [4.320889, 3.897701, 13.722264], [4.320889, 3.897701, 16.855432], [4.320889, 3.897701, 19.9886], [-1.254841, 7.907499, 13.722264], [-1.254841, 7.907499, 16.855432], [-1.254841, 7.907499, 19.9886], [1.268369, 7.976121, 10.589096], [1.268369, 7.976121, 13.722264], [1.268369, 7.976121, 16.855432], [1.268369, 7.976121, 19.9886], [-1.471086, 11.669968, 13.722264], [-1.471086, 11.669968, 16.855432], [-1.471086, 11.669968, 19.9886], [2.970599, 4.026213, 12.15568], [2.970599, 4.026213, 15.288848], [2.970599, 4.026213, 18.422016], [-0.096319, 7.82453, 12.15568], [-0.096319, 7.82453, 15.288848], [-0.096319, 7.82453, 18.422016], [-0.096319, 7.82453, 0.0], [1.267121, 1.791192, 10.589096], [1.267121, 1.791192, 13.722264], [1.267121, 1.791192, 16.855432], [1.267121, 1.791192, 19.9886], [1.506241, 9.917993, 13.722264], [1.506241, 9.917993, 16.855432], [1.506241, 9.917993, 19.9886], [4.274555, 0.98148, 12.15568], [4.274555, 0.98148, 15.288848], [4.274555, 0.98148, 18.422016], [-1.481165, 10.705176, 12.15568], [-1.481165, 10.705176, 15.288848], [-1.481165, 10.705176, 18.422016], [-1.481165, 10.705176, 0.0], [0.033084, 4.926048, 10.589096], [0.033084, 4.926048, 13.722264], [0.033084, 4.926048, 16.855432], [0.033084, 4.926048, 19.9886], [2.885438, 7.097986, 13.722264], [2.885438, 7.097986, 16.855432], [2.885438, 7.097986, 19.9886]]}, "structure_after_relaxing_A": {"symbols": ["O", "O", "O", "O", "O", "O", "O", "O", "O", "O", "O", "O", "O", "O", "O", "O", "O", "O", "O", "O", "O", "O", "O", "O", "O", "O", "O", "O", "O", "O", "O", "O", "O", "O", "O", "O", "O", "O", "O", "O", "O", "O", "Al", "Al", "Al", "Al", "Ga", "Ga", "Ga", "Ga", "Ga", "Ga", "Ga", "Ga", "Ga", "Ga", "Ga", "Ga", "Ga", "Ga", "Ga", "Ga", "Ga", "Ga", "Ga", "Ga", "Ga", "Ga", "Ga", "Ga", "O", "O", "O", "O", "O", "O", "O", "O", "O", "O", "O", "O", "O", "O", "O", "O", "O", "O", "O", "O", "O", "O", "O", "O", "O", "O", "O", "O", "O", "O", "O", "O", "O", "O", "O", "O", "O", "O", "O", "O", "O", "O", "In", "In", "In", "Ga", "Ga", "Ga", "Ga", "Ga", "Ga", "Ga", "Ga", "Ga", "Ga", "Ga", "Ga", "Ga", "Ga", "Ga", "Ga", "Ga", "Ga", "Ga", "Ga", "Ga", "Ga", "Ga", "Ga", "Ga"], "cell": [[5.761, 0.0, 0.0], [-2.910677, 11.787965, 0.0], [0.0, 0.0, 21.555184]], "positions": [[0.157677, 1.90968, -0.032009], [0.158881, 1.973503, 3.01043], [0.153728, 1.988625, 6.050912], [0.157608, 1.917322, 9.081727], [2.760924, 2.102683, 3.013435], [2.76006, 2.104276, 6.050912], [2.751872, 2.079369, 9.072439], [0.045214, 5.874757, -0.006166], [0.022449, 5.829684, 3.021763], [0.022608, 5.826632, 6.050912], [0.048725, 5.877736, 9.057566], [2.814427, 5.87299, 3.013771], [2.820583, 5.866986, 6.050912], [2.826897, 5.88985, 9.109227], [0.110935, 9.748897, -0.028532], [0.111385, 9.7395, 3.018988], [0.113212, 9.742022, 6.050912], [0.114175, 9.752063, 9.079026], [2.704326, 9.85501, 3.015494], [2.708958, 9.848536, 6.050912], [2.7007, 9.829574, 9.096903], [4.274866, 0.048615, 1.491256], [4.280618, 0.056595, 4.538184], [4.279101, 0.051326, 7.563598], [1.594306, 3.876712, 1.497069], [1.603057, 3.878383, 4.538184], [1.600341, 3.877752, 7.560871], [1.556534, 3.838395, 10.475793], [4.093075, 3.987131, 1.525585], [4.097346, 3.966866, 4.538184], [4.099025, 3.978428, 7.536936], [-1.32737, 7.821836, 1.494994], [-1.323127, 7.819215, 4.538184], [-1.32782, 7.827132, 7.564015], [-1.293681, 7.859014, 10.612905], [1.287275, 7.923027, 1.496436], [1.286282, 7.914224, 4.538184], [1.288654, 7.921778, 7.561584], [-1.415498, 11.749594, 1.487435], [-1.414603, 11.771559, 4.538184], [-1.416481, 11.753135, 7.572585], [-1.441735, 11.718272, 10.629003], [2.943516, 4.01164, 0.034063], [2.950323, 4.019127, 3.031766], [2.950995, 4.018405, 6.050912], [2.944331, 4.010666, 9.018127], [-0.118991, 7.750547, 3.017256], [-0.11541, 7.745264, 6.050912], [-0.11328, 7.78173, 9.074547], [1.36138, 1.883673, 1.486612], [1.364787, 1.90424, 4.538184], [1.362009, 1.882884, 7.571862], [1.510665, 9.908094, 1.491164], [1.507253, 9.908046, 4.538184], [1.509552, 9.910987, 7.566928], [1.505431, 9.909959, 10.626217], [4.301575, 1.065538, -0.041988], [4.319998, 1.081645, 3.011175], [4.320486, 1.092431, 6.050912], [4.304361, 1.069794, 9.092449], [-1.457246, 10.733416, 3.016951], [-1.456853, 10.732469, 6.050912], [-1.468455, 10.719308, 9.092332], [-0.031113, 4.808685, 1.496524], [-0.028441, 4.788844, 4.538184], [-0.02796, 4.801344, 7.567767], [2.847757, 6.903503, 1.488073], [2.851688, 6.906033, 4.538184], [2.84999, 6.907076, 7.570102], [2.864086, 6.994662, 10.594187], [0.122285, 1.90927, 12.157934], [0.119012, 1.844115, 15.288848], [0.118871, 1.896178, 18.431679], [2.686016, 1.90549, 12.163441], [2.668637, 1.886749, 15.288848], [2.682188, 1.901949, 18.420501], [2.75172, 2.082034, -0.022066], [0.028586, 5.843672, 12.135978], [0.067771, 5.902773, 15.288848], [0.027464, 5.84731, 18.455247], [2.832134, 6.102461, 12.194557], [2.858566, 6.128747, 15.288848], [2.83224, 6.101599, 18.394012], [2.821977, 5.890903, -0.057878], [0.117517, 9.758766, 12.155267], [0.121593, 9.775598, 15.288848], [0.115293, 9.756764, 18.43826], [2.692475, 9.825105, 12.17559], [2.687907, 9.807754, 15.288848], [2.685772, 9.831083, 18.417556], [2.697865, 9.834185, -0.045927], [4.275218, 0.031916, 10.612611], [4.272356, 0.015031, 13.724064], [4.268875, 0.014143, 16.855432], [4.268994, 0.030967, 19.986845], [1.505106, 3.801016, 13.706644], [1.487983, 3.797866, 16.855432], [1.551175, 3.836161, 20.113123], [4.205654, 3.936857, 10.393338], [4.316932, 3.886384, 13.707226], [4.320889, 3.897701, 16.855432], [4.194714, 3.945531, 20.195986], [-1.252871, 7.899397, 13.721606], [-1.254841, 7.907499, 16.855432], [-1.294552, 7.852063, 19.984739], [1.274449, 7.942864, 10.613309], [1.263166, 7.969464, 13.720732], [1.268369, 7.976121, 16.855432], [1.274325, 7.941384, 19.984547], [-1.467533, 11.686351, 13.72969], [-1.471086, 11.669968, 16.855432], [-1.442844, 11.717086, 19.971011], [3.0005, 4.028371, 12.102505], [2.970599, 4.026213, 15.288848], [2.995601, 4.022994, 18.472333], [-0.104816, 7.784924, 12.152034], [-0.096319, 7.82453, 15.288848], [-0.107928, 7.788607, 18.438028], [-0.117456, 7.77999, -0.023117], [1.320519, 1.845365, 10.618148], [1.276721, 1.812581, 13.730174], [1.267121, 1.791192, 16.855432], [1.314295, 1.846228, 19.980352], [1.502892, 9.912325, 13.724254], [1.506241, 9.917993, 16.855432], [1.50448, 9.906968, 19.974875], [4.29842, 0.996828, 12.171825], [4.274555, 0.98148, 15.288848], [4.292603, 0.985665, 18.41938], [-1.47126, 10.71276, 12.171851], [-1.481165, 10.705176, 15.288848], [-1.47372, 10.710133, 18.425503], [-1.46935, 10.723326, -0.03951], [0.006731, 4.850099, 10.567209], [0.037177, 4.909185, 13.726168], [0.033084, 4.926048, 16.855432], [0.001604, 4.85336, 20.031375], [2.883846, 7.097162, 13.731669], [2.885438, 7.097986, 16.855432], [2.862029, 6.98638, 20.003371]]}}, "run_times": ["r²SCAN relaxation of a strained layer in the DFT code, 2 runs (20 atoms): 33 to 48 s each on 16 vCPUs (AMD EPYC, Intel Xeon).", "r²SCAN bands and permittivity of a strained layer in the DFT code, 2 runs (20 atoms): 91 to 118 s each on 16 vCPUs (AMD EPYC, Intel Xeon).", "r²SCAN, HSE06, dielectric-dependent hybrid and spin–orbit levels of a strained layer in the DFT code, 2 runs (20 atoms): 94 to 103 s each on 16 vCPUs (AMD EPYC).", "r²SCAN relaxation of the superlattice (140 atoms): 187 s on 16 vCPUs (Intel Xeon)."]}